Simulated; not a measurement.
{"formula": "SrP3", "space_group": "C2/m", "property": "point defect", "of": {"defect": "Si on P's site", "site": ["P", "4i", 0.4154, 0, 0.1338]}, "method": {"name": "HSE06 supercell at one k-point, with the atoms held where r²SCAN left them after a search in PBEsol, and corrected for its size", "program": "VASP 6.6.1, with our DFT code for the band gap and the permittivities, and pydefect 0.10.1 for the correction"}, "notes": ["Only the nearest neighbours are listed, so longer bonds may be left out.", "A shallow level's depth isn't the hybrid's own, since the model takes its mass and permittivity from the study in r²SCAN."], "caution": "Some of these results are doubtful; see the notes after them.", "values": {"host_band_gap_eV": 0.97, "stable_charges": [0, -1], "transition_levels": [{"charges": "0/-1", "above_valence_band_eV": 0.04, "below_conduction_band_eV": 0.93, "kind": "shallow acceptor"}]}, "structure": {"cell": {"a": 11.533, "b": 7.442, "c": 8.612, "beta": 103.82}, "sites": [["Sr", "4i", 0.0423, 0, 0.2401], ["Sr", "4i", 0.2933, 0, 0.7234], ["P", "4i", 0.3275, 0, 0.3396], ["P", "4i", 0.4154, 0, 0.1338], ["P", "8j", 0.0976, 0.263, 0.5235], ["P", "8j", 0.1513, 0.2476, 0.987]], "relaxed_in": "r²SCAN", "starting_structure": "a calculated one from the Materials Project"}, "ground_state": {"method": "r²SCAN", "program": "our DFT code", "energy_above_hull_meV_per_atom": 0, "magnetic_order": "none"}, "notes_on_the_results": {"notes": ["Charges from +1 to −1 were calculated, in a supercell of 48 atoms whose images lie 9.9 Å apart. There, at one mean-value k-point, away from Γ, VASP relaxed ten defect structures with PBEsol, and then, with r²SCAN, the best at each charge that the defect held. A relaxation stops, often at its first step in the second functional, once it is predicted to gain under 4 meV more in the first or 8 meV in the second, and that gain is counted. One that runs out of steps may have up to 50 meV left. The size correction (after Kumagai and Oba) uses a static permittivity of 12.3 to 17.6 by axis. Of three sites it is on the one that is lowest at a charge of −1, by 0.10 and 0.71 eV in PBEsol. Its other charges were started only there, and on another site its levels may differ. Of the four sites that P has, only three were calculated.", "VASP then ran HSE06 on two of the defect's structures and on the perfect cell, with the atoms held. Those are the states that were stable in r²SCAN or might become so, and the hybrid hasn't tested any other charge. The valence-band top is the perfect cell's highest level, moved by r²SCAN's step from its k-point to the true top, and the gap of 1.0 eV is HSE06's by our DFT code.", "As the Fermi level rises through the gap, the defect's charge goes from 0 to −1. (0/−1) is shallow: no deeper state of its hole was found, and a hydrogen-like model with a calculated band mass of 0.54 free-electron masses binds it by roughly 0.035 eV. No positive state was found to be stable in the gap.", "Counting from the valence-band top, the study from r²SCAN's energies, in the same gap, has (0/−1) shallow, about 0.035 eV from the valence-band top by a hydrogen-like model.", "At a charge of −1, it has 3 P at 2.27 to 2.29 Å, where P had 3 P at 2.20 to 2.24 Å.", "In HSE06 some of the charge is in a band at a charge of 0, so that state is left out.", "These further numbers aren't settled. A state at a charge of 0 isn't counted, since some of the charge is in a band. If it is counted, then by HSE06's own states, at 0 and −1, (0/−1) lies 0.22 eV above the valence-band top. The energy of so spread a hole depends on the cell. At its one k-point, the perfect crystal's highest filled level lies 0.15 eV below the valence-band top, and the hole gains up to 0.12 eV by exchange with itself.", "The remaining notes are on the crystal's structure and ground state.", "At its size, the gap in r²SCAN is typically 20 to 40% too narrow, by our tests, and can be under half the real one."], "on_the_method": {"known_error": "Only two deep acceptors' levels were checked, which were 0.06 and 0.13 eV deeper than measured."}}, "run_times": {"this_property": ["Our DFT code, r²SCAN single point (16 atoms, 30 k-points): 11 s on 4 vCPUs (AMD EPYC).", "Our DFT code, HSE06 single point with band energies (16 atoms, 48 k-points, bands at 3 k-points): 2.3 min on 16 vCPUs (Intel Xeon).", "Our DFT code, r²SCAN single point with band energies (16 atoms, 75 k-points, bands at 4 k-points): 8 s on 4 vCPUs (AMD EPYC).", "Our DFT code, r²SCAN DFPT Γ-point phonons, permittivity and Born charges with their ground state (16 atoms, 128 k-points, further k-points of its own for the field's response): 3.6 min on 16 vCPUs (AMD EPYC).", "pydefect, finite-size charge corrections, 10 runs: 2 to 3 s each on 4 vCPUs (AMD EPYC), summing to 21 s.", "Its runs, timed or not, include those on the perfect crystal, and the semilocal search for the defect's structures."]}}